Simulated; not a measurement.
{"formula": "CsRbZnBr4", "space_group": "P2_1/m", "property": "lattice thermal conductivity", "of": {"temperature_K": 600}, "method": {"name": "the phonons' Boltzmann equation with three-phonon, four-phonon and isotope scattering, and wave-like tunnelling between branches, on forces from r²SCAN+rVV10", "program": "The DFT code, phono3py 4.13 and FourPhonon 1.3, with our own scripts for the force constants", "known_error": "In our tests near 300 K, some in PBEsol, crystals that were too anharmonic for this method or had imaginary modes came out at 0.3 to 4 times the measured value."}, "notes": ["Cs and Rb are ordered here on sites with like surroundings, over which a real sample may mix them at random. The conductivity is the ordered model's. Scattering by disorder is left out, so the disordered alloy's may be several times lower, above all where it mixes unlike masses.", "An element's sites are numbered in the order in which the structure lists them.", "Wavevectors q are in the reciprocal axes of the conventional cell.", "The remaining notes are on the crystal's structure and ground state.", "The gap of a halide in r²SCAN+rVV10 is typically 25 to 35% too narrow, by our tests."], "caution": "Some of these results are doubtful; see the notes after them.", "structure": {"cell": {"a": 6.861, "b": 7.497, "c": 10.276, "beta": 111.67}, "sites": [["Cs", "2e", 0.1644, 0.25, 0.4012], ["Rb", "2e", 0.3041, 0.25, 0.9699], ["Zn", "2e", 0.668, 0.25, 0.7789], ["Br", "2e", 0.8485, 0.25, 0.0323], ["Br", "2e", 0.9006, 0.25, 0.6545], ["Br", "4f", 0.4479, 0.5092, 0.722]], "relaxed_in": "r²SCAN+rVV10", "starting_structure": "a calculated one from the Alexandria database"}, "values": {"conductivity_W_per_m_K": null}, "ground_state": {"method": "r²SCAN+rVV10", "program": "dft", "energy_above_hull_meV_per_atom": 0, "magnetic_order": "none"}, "notes_on_the_results": {"notes": ["The conductivity isn't settled, since in displacements as large as thermal motion's at 600 K the cubic forces are 41.8% of the harmonic ones, and we trust force constants of the lattice at rest only up to 30%. The fitted force constants give no imaginary phonon.", "Its phonons' widths are on average 42.5% of their frequencies, counting none as over 100%, where we trust this perturbation theory only up to 8%. Without four-phonon scattering, whose calculated rates are unsure once they are so high, the mean width would be 20.0%. The solution itself came to 0.16 W/(m K), as a mean over directions. That and the figures below may be far off, and count as no values. In our tests, crystals that were too anharmonic mostly came out at 0.4 to 0.9 times their measured conductivities, but CuI at 4 times. The force constants were fitted to the forces in 100 randomly displaced supercells, with Born charges found by perturbation theory with r²SCAN.", "By direction, the solution came to 0.16 W/(m K) along a, 0.16 along b and 0.17 along c, and its principal values are 0.16, 0.16 and 0.18. The lowest lies along b.", "The heat capacity is 1.17 MJ/(m³ K). In displacements as large as classical thermal motion's, the cubic forces are 42% of the harmonic ones. The strongest bonds set that figure, which says little of a loosely held atom. Over all the modes, most of which carry little heat, the phonons' widths are on average 42.5% of their frequencies, and would be 20.0% without four-phonon scattering. Four-phonon collisions make 49% of the scattering of those that carry the heat.", "Half of the heat is carried by phonons below 17 cm⁻¹, and nine tenths below 107, in a spectrum that reaches 244 and whose widest gap runs from 117 to 176. Half is carried by free paths of over 0.66 nm, in modes that hold 0.75% of the heat capacity. Half is carried by phonons that are faster than 1.2 km/s, and half by those that live longer than 0.61 ps. These medians follow whichever modes still carry the heat, so more scattering can raise them.", "By frequency, in steps of 25 cm⁻¹ from zero, the shares of the heat are 57, 16, 9, 6, 4, 0, 0, 0 and 5%, with 4% above 225. By branch, counted from the lowest at each wavevector, the first 6 carry 18, 25, 14, 2, 2 and 2%, and the other 36 together 38%.", "These are the 8 modes with the largest shares of the heat on this mesh of 567 wavevectors, each with its number of equivalent wavevectors, its frequency, speed and lifetime, and their joint share: branch 1 at q = (0, 0, 1/7), ×2, 6 cm⁻¹, 1.9 km/s, 8.1 ps, 4.4%; branch 3 at q = (1/9, 0, 2/63), ×2, 13 cm⁻¹, 2.3 km/s, 4.2 ps, 3.7%; branch 3 at q = (0, 0, 1/7), ×2, 14 cm⁻¹, 2.7 km/s, 2.9 ps, 3.4%; branch 2 at q = (0, 0, 1/7), ×2, 6 cm⁻¹, 1.3 km/s, 13 ps, 3.1%; branch 2 at q = (1/9, 0, 2/63), ×2, 11 cm⁻¹, 1.9 km/s, 4.7 ps, 3.0%; branch 2 at q = (0, 1/9, 0), ×2, 6 cm⁻¹, 1.3 km/s, 11 ps, 2.9%; branch 2 at q = (0, 1/9, 1/7), ×4, 12 cm⁻¹, 1.6 km/s, 2.5 ps, 1.8%; branch 2 at q = (1/9, 1/9, −1/9), ×4, 13 cm⁻¹, 1.8 km/s, 1.8 ps, 1.6%. The modes nearest Γ also stand for the longer waves that the mesh misses, so their shares, and those of the lowest frequencies, depend on the mesh. The four-phonon rates are sampled at random, so the lifetime and share of a mode that is scattered mostly that way can be far off.", "It would be 33% higher without four-phonon scattering, the same with one isotope of each element, and the same by relaxation times, which treat every collision as resisting the flow. Tunnelling between modes gives 80% of it, or 0.13 W/(m K), which is left out of the shares of the heat above. Our own correction for the longest sound waves, which phono3py's mesh samples poorly, gives 3% of the conductivity. In grains of 100 nm, whose walls scatter every phonon, it is 0.16 W/(m K), or 100% as much. That includes 0.13 W/(m K) of tunnelling, which was calculated again with the walls' scattering added to the modes' widths. Of the heat in those grains, tunnelling aside, half is carried below 18 cm⁻¹ and nine tenths below 109, and the lowest three branches carry 55%. With tunnelling, the conductivity within such a grain is 0.16 W/(m K) along a, 0.15 along b and 0.16 along c. Tunnelling isn't calculated again for the mean values without four-phonon scattering and with one isotope of each element, but is held at 0.13 W/(m K).", "By the fitted force constants, the lowest optical mode at Γ is 22 cm⁻¹, moving the atoms mostly along b, with 73% of its kinetic energy on Br (55% on Br1 and 18% on Br3) and 19% on Rb; and the lowest mode of the waves that double the cell, at q = (1/2, 0, 0), is 14 cm⁻¹, moving the atoms mostly along b, with 81% of its kinetic energy on Br (57% on Br1 and 21% on Br3). Under 40 cm⁻¹ the fit can be off by tens of cm⁻¹, and can hide a weak instability. A mode can be low because its atoms are heavy, so these shares needn't show which atom is held most loosely.", "At 600 K its phonons are strongly damped. Heat then also shifts their frequencies, which is left out, and can change the value by a third or more.", "A separate calculation of its harmonic spectrum, by frozen waves, found no imaginary mode at its own wavevectors."]}, "run_times": {"this_property": ["Drawing of randomly displaced supercells: 1 s on 4 vCPUs (AMD EPYC).", "r²SCAN+rVV10 single point, 90 runs: from 4 s (56 atoms, 2 k-points) to 49 s (70 atoms, 4 k-points) on 16 vCPUs, summing to 22 min.", "r²SCAN+rVV10 single point, 14 runs: from 17 s (42 atoms, 2 k-points) to 33 s (56 atoms, 1 k-point) on 4 vCPUs (Intel Xeon), summing to 5.4 min.", "r²SCAN DFPT permittivity and Born charges with their ground state (14 atoms, 24 k-points, further k-points of its own for the field's response): 15 s on 16 vCPUs (AMD EPYC).", "phono3py and FourPhonon, phonon Boltzmann transport with three-phonon scattering and randomly sampled four-phonon processes, after a fit of force constants to given forces (14 atoms, 567 three-phonon q-points): 5.6 min on 16 vCPUs (AMD EPYC).", "Together these used 7.9 vCPU-hours."]}}